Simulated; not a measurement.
{"formula": "Zn3(BO3)(PO4)", "space_group": "P-6", "property": "Bader charges", "method": {"name": "r²SCAN, with Bader's analysis of the density", "program": "our DFT code", "known_error": "In our tests on over 100 crystals, our DFT code's and VASP's mean charges of an element differed by 0.01 e in the median, and by about 0.3 e at most, in perchlorates, where our DFT code's match a calculation with all the electrons."}, "notes": ["A Bader charge is not an oxidation state: in a salt it's usually smaller, and in an alloy it also counts how the atoms share the space.", "Our own script averages the atoms' charges, and gives any maximum of the density on a bond between two like atoms of a non-metal or metalloid to those atoms.", "The remaining notes are on the crystal's structure and ground state.", "The gap in r²SCAN is typically 20 to 30% too narrow, by our tests."], "structure": {"cell": {"a": 8.431, "c": 13.012}, "sites": [["Zn", "6l", 0.0015, 0.3388, 0.2443], ["Zn", "6l", 0.0217, 0.6952, 0.1175], ["Zn", "6l", 0.3502, 0.3466, 0.3857], ["B", "2g", 0, 0, 0.2151], ["B", "2h", "1/3", "2/3", 0.2238], ["B", "2i", "2/3", "1/3", 0.3063], ["P", "3j", 0.371, 0.0226, 0], ["P", "3k", 0.0205, 0.3217, 0.5], ["O", "3j", 0.1751, 0.3807, 0], ["O", "3j", 0.3053, 0.1623, 0], ["O", "3k", 0.066, 0.5235, 0.5], ["O", "3k", 0.373, 0.1874, 0.5], ["O", "6l", 0.0999, 0.2866, 0.4015], ["O", "6l", 0.1884, 0.1105, 0.214], ["O", "6l", 0.2144, 0.7338, 0.2264], ["O", "6l", 0.4828, 0.0497, 0.0987], ["O", "6l", 0.5659, 0.4204, 0.3053]], "relaxed_in": "r²SCAN", "starting_structure": "a measured one from the Crystallography Open Database"}, "values": {"mean_charges_e": {"Zn": 1.4, "B": 2.42, "P": 3.88, "O": -1.5}, "mean_basin_volumes_Å3": {"Zn": 9.8, "B": 1.7, "P": 2.8, "O": 14.2}}, "ground_state": {"method": "r²SCAN", "program": "our DFT code", "energy_above_hull_meV_per_atom": 4, "magnetic_order": "none"}, "run_times": {"this_property": ["Our DFT code, r²SCAN single point with Bader charges (72 atoms, 75 k-points): 65 s on 16 vCPUs (AMD EPYC)."]}}